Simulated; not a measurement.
{"formula": "LiAsF6", "space_group": "R-3", "property": "elastic stiffness", "method": {"name": "r²SCAN, from the stresses under strains of about 1% with the atoms relaxed, at 0 K", "program": "dft", "known_error": "In our tests of r²SCAN on semiconductors and insulators without moments, the bulk modulus was typically 6% from the measured one (167 crystals), and the shear modulus 4%, mostly too high (57)."}, "notes": ["The constants are the independent ones, in Voigt's notation, with x along a and y in the plane of a and b.", "The first three moduli are a polycrystal's, as Hill's means of Reuss's and Voigt's bounds, and they give the sound speeds and the Debye temperature. The hydrostatic bulk modulus is a single crystal's, in the limit of zero pressure. The minimum conductivity is Cahill's estimate of what vibrations alone would carry in the same solid fully disordered, at high temperature, and isn't the crystal's.", "An elastically stable crystal can still have unstable vibrations.", "The remaining notes are on the crystal's structure and ground state.", "The gap of a halide in r²SCAN is typically 25 to 35% too narrow, by our tests."], "structure": {"cell": {"a": 4.943, "c": 13.069}, "sites": [["Li", "3a", 0, 0, 0], ["As", "3b", 0, 0, 0.5], ["F", "18f", 0.0289, 0.4009, 0.2435]], "relaxed_in": "r²SCAN", "starting_structure": "a calculated one from the Materials Project"}, "values": {"bulk_modulus_GPa": 22.2, "shear_modulus_GPa": 21.5, "young_modulus_GPa": 48.8, "poisson_ratio": 0.13, "elastically_stable": true, "elastic_constants_GPa": {"C11": 42.1, "C12": -1.3, "C13": 17.1, "C33": 68.4, "C44": 26.4, "C14": -6.5, "C15": -2.2}, "density_g_per_cm3": 3.53, "hydrostatic_bulk_modulus_GPa": 20.2, "bulk_modulus_bounds_GPa": [20.2, 24.3], "shear_modulus_bounds_GPa": [20.1, 22.9], "universal_anisotropy_index": 0.89, "bulk_over_shear_modulus": 1.03, "young_moduli_along_x_y_z_GPa": [35.6, 35.6, 54.1], "linear_compressibilities_along_x_y_z_per_TPa": [23.3, 23.3, 2.99], "longitudinal_sound_speed_km_per_s": 3.8, "transverse_sound_speed_km_per_s": 2.47, "mean_sound_speed_km_per_s": 2.71, "debye_temperature_K": 357, "minimum_lattice_thermal_conductivity_W_per_m_K": 0.95}, "ground_state": {"method": "r²SCAN", "program": "dft", "energy_above_hull_meV_per_atom": 0, "magnetic_order": "none"}, "run_times": {"this_property": ["r²SCAN relaxation in a fixed cell for the elastic constants, 4 runs (8 atoms, 6×6×6 k-mesh): from 8 s (3 steps) to 10 s (4 steps) on 16 vCPUs (AMD EPYC), summing to 35 s.", "r²SCAN relaxation in a fixed cell for the elastic constants (8 atoms, 6×6×6 k-mesh, 1 step): 6 s on 4 vCPUs (AMD EPYC).", "Together these used 9.7 vCPU-minutes."]}}